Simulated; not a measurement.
{"formula": "RbTb2Ag3Te5", "space_group": "Cmcm", "property": "orbital make-up of the electronic states", "method": {"name": "r²SCAN+rVV10, with Löwdin's projections of the states", "program": "our DFT code", "known_error": "In our tests on 61 crystals, our DFT code and VASP agreed within 0.05 eV on a centre and 1 point on a share nine times in ten, but another choice of orbitals often changes a share by 10 to 60% of itself, and typically moves a centre by 0.1 eV, or by 0.3 for an early metal's d and 0.7 for a metal's p."}, "notes": ["Our DFT code projects the states on free atoms' orbitals, made orthogonal by Löwdin's method, and our own script averages over energy, so counts and shares are approximate.", "A shell's centre is the mean energy of the middle 80% of its filled states, over all its element's atoms, and its marks are the means around their 10% and 90% points. Its count includes its share of the bonds, so a formally empty shell has one too.", "Energies are from the valence-band top, and states are counted down to −12 eV, or −17 for Rb 4p, Tb 5d, Te 5s and Te 5p. A shell may have gaps between its marks, so its centre is a mean and needn't be a level. Weight in a distant band can pull a mark far out, and the centre too.", "The shares of the highest filled and the lowest empty state are means over any states that are degenerate with them. Those within 0.3 eV can differ, since a flatter band nearby can outweigh that state.", "The rest of the states lies in shells that aren't named, such as most elements' outer s, or in no orbital, as between the atoms. Most metals' empty p shells aren't projected on, so their neighbours' counts and shares take in part of that weight.", "The d shell of Tb is wide enough to take in part of the neighbours' states, so its weight in the filled states can be too high.", "These states are calculated without spin–orbit coupling, which would split Rb 4p and Te 5p.", "The remaining notes are on the crystal's structure and ground state.", "Tb is calculated as trivalent, with its 4f electrons held in the core, so their moment and levels are left out. Its PAW file is pslibrary's, regenerated with an added f projector that was set by agreement with VASP.", "r²SCAN+rVV10 puts Cu's and Ag's filled d levels too high, so such a compound's gap is typically 0.6 to 1.1 eV too narrow, and can close.", "With spin–orbit coupling a gap in r²SCAN+rVV10 is usually too narrow, so it needn't be nearer the real one than the gap without.", "The ground state's values with spin–orbit coupling are our DFT code's without it, plus the changes that VASP finds in r²SCAN, since our DFT code can't add it with our PAW files that hold 4f electrons in the core."], "caution": "The crystal's structure or ground state is in some doubt; see the notes after the results.", "values": {"filled_shells": {"Rb 4p": {"electrons_per_atom": 6.0, "centre_eV": -11.52, "lower_mark_eV": -11.8, "upper_mark_eV": -11.0}, "Ag 4d": {"electrons_per_atom": 9.9, "centre_eV": -4.46, "lower_mark_eV": -5.2, "upper_mark_eV": -2.8}, "Tb 5d": {"electrons_per_atom": 2.0, "centre_eV": null, "lower_mark_eV": null, "upper_mark_eV": -1.3}, "Te 5s": {"electrons_per_atom": 1.8, "centre_eV": -11.17, "lower_mark_eV": -11.7, "upper_mark_eV": -8.8}, "Te 5p": {"electrons_per_atom": 4.7, "centre_eV": -2.59, "lower_mark_eV": -4.9, "upper_mark_eV": -1.0}}, "shares_within_0.3_eV_of_the_valence_band_top_percent": {"Te 5p": 81, "Ag 4d": 13, "Tb 5d": 4, "the rest": 2}, "shares_within_0.3_eV_of_the_conduction_band_bottom_percent": {"Tb 5d": 68, "Te 5p": 10, "Ag 4d": 2, "Te 5s": 2, "the rest": 17}, "shares_of_the_highest_filled_state_percent": {"Te 5p": 85, "Ag 4d": 13, "Tb 5d": 1, "the rest": 2}, "shares_of_the_lowest_empty_state_percent": {"Tb 5d": 64, "Te 5p": 9, "Te 5s": 4, "Ag 4d": 2, "the rest": 21}}, "structure": {"cell": {"a": 4.531, "b": 15.961, "c": 18.348}, "sites": [["Rb", "4c", 0, 0.0566, 0.25], ["Ag", "4c", 0, 0.3351, 0.25], ["Ag", "8f", 0, 0.4154, 0.5286], ["Tb", "8f", 0, 0.1909, 0.5948], ["Te", "4c", 0, 0.7365, 0.25], ["Te", "8f", 0, 0.1746, 0.0728], ["Te", "8f", 0, 0.4397, 0.1234]], "relaxed_in": "r²SCAN+rVV10", "starting_structure": "a measured one from the Crystallography Open Database"}, "ground_state": {"method": "r²SCAN+rVV10", "program": "our DFT code", "energy_above_hull_meV_per_atom": 0, "magnetic_order_without_4f_moments": "none"}, "notes_on_the_results": {"notes": ["Part of Tb 5d lies far down, among the s bands, which pull its lower mark down to −9.1 eV, and can pull its centre too, which comes out at −3.08 eV, so neither is given as a value.", "The highest energy at which Rb 4p holds most of the states is −11.43 eV, with no empty range between that and the next filled states.", "The remaining notes are on the crystal's structure and ground state.", "The ground state's band edges weren't searched for again with spin–orbit coupling, so its gap with that may be too wide."]}, "run_times": {"this_property": ["Our DFT code, r²SCAN+rVV10 single point with density of states (22 atoms, 108 k-points, 507-point k-mesh for the density of states): 2.4 min on 16 vCPUs (AMD EPYC)."]}}